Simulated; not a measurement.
{"formula": "Rb3Np3ZrSe8", "space_group": "R-3m", "property": "electric field gradients and quadrupole couplings", "method": {"name": "r²SCAN+rVV10", "program": "dft", "known_error": "In our tests on 74 crystals, none a known magnet or with a U, 83 quadrupole couplings lay typically 10% from the measured ones, but small ones can be far off, and in four salts with nearly degenerate d orbitals Fe's Mössbauer splittings were mostly 1.6 to 3 times too large."}, "notes": ["The gradients are for atoms at rest. Vzz is the tensor's principal value of largest size. A coupling is the size of eQVzz/h, for the isotope's tabulated quadrupole moment Q (Stone, IAEA, INDC(NDS)-0833, 2021). A site's number counts its element's sites in the structure's order.", "Spin–orbit coupling is left out, which can move the gradients at and beside Np. In our tests it moved some heavy elements' by next to nothing, and Bi's in Bi₂Se₃ by over half.", "The gradients are those of the magnetic state, whose order, uneven filling of the orbitals or slight distortion can give a site a gradient or an asymmetry that the structure's symmetry forbids. Where it makes a site's atoms differ, the largest is given. An NQR line leaves out the hyperfine field of that order, which would split it.", "The remaining notes are on the crystal's structure and ground state.", "A partly filled 5f shell has several states in r²SCAN, and a calculation can end in one that is up to 0.1 eV per atom above the lowest, with another gap and another ranking of the magnetic orders.", "The ground state's moments on neptunium are the spins alone, without the orbital moments that spin–orbit coupling brings. The real moments on neptunium, and their order, may be quite different, or they may vanish.", "r²SCAN puts the filled 5f levels of neptunium too high and the empty ones too low, so the real gap may be much wider than r²SCAN's.", "With spin–orbit coupling a gap in r²SCAN+rVV10 is usually too narrow, so it needn't be nearer the real one than the gap without.", "r²SCAN+rVV10 can choose the wrong magnetic order, or give one to a crystal that really has none."], "caution": "The crystal's structure or ground state is in some doubt; see the notes after the results.", "structure": {"cell": {"a": 8.415, "c": 24.062}, "sites": [["Rb", "9d", 0.5, 0, 0.5], ["Np", "9e", 0.5, 0, 0], ["Zr", "3a", 0, 0, 0], ["Se", "6c", 0, 0, 0.2659], ["Se", "18h", 0.1559, 0.8441, 0.0636]], "relaxed_in": "r²SCAN+rVV10", "starting_structure": "a calculated one from the Alexandria database"}, "values": {"sites": {"Rb": {"Vzz_1e21_V_per_m2": -5.05, "asymmetry": 0.23, "Vzz_axis": "along c", "isotope": "87Rb", "quadrupole_coupling_size_MHz": 16.3, "highest_NQR_line_MHz": 8.23}, "Np": {"Vzz_1e21_V_per_m2": null}, "Zr": {"Vzz_1e21_V_per_m2": 0.048, "asymmetry": 0.0, "isotope": "91Zr", "quadrupole_coupling_size_MHz": 0.206, "highest_NQR_line_MHz": 0.062}, "Se1": {"Vzz_1e21_V_per_m2": 2.02, "asymmetry": 0.0}, "Se2": {"Vzz_1e21_V_per_m2": 4.54, "asymmetry": 0.35}}}, "ground_state": {"method": "r²SCAN+rVV10", "program": "dft", "energy_above_hull_meV_per_atom": 4, "magnetic_order": "ferromagnetic", "kind_of_order_is_decided_in_this_method": false}, "notes_on_the_results": {"notes": ["In 10²¹ V/m², Vzz comes out as +14.8 (asymmetry 0.10) at Np. That isn't given as a value, since the f shell may be partly filled, and this calculation can't be relied on for which of its orbitals are filled.", "The remaining notes are on the crystal's structure and ground state.", "The magnetic order is undecided, since the lowest states are too close to rank with confidence.", "The gap depends on the order: in r²SCAN+rVV10 and on the same k-points, another state, with opposed spins and no net moment, has a gap that is 0.08 eV wider."]}, "run_times": {"this_property": ["r²SCAN+rVV10 single point with electric field gradients (15 atoms, 98 k-points, spin-polarised): 6.7 min on 16 vCPUs (Intel Xeon)."]}}